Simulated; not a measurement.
{"formula": "LaOs2", "space_group": "P6_3/mmc", "property": "relaxed structure and ground state", "method": {"name": "PBE0", "program": "dft", "in_general": "The crystal is relaxed with density functional theory in a plane-wave PAW code, using PBE0, a hybrid functional with a quarter of exact exchange, with spin. DFT starts from a learned potential's guess (PET-MAD or PET-OMat) where that lies near the starting structure, and from the starting structure too where the guess goes far. A few collinear magnetic orders are tried wherever a moment survives, and the relaxation keeps the starting symmetry unless such an order lowers it. All this is at 0 K, for perfectly ordered crystals, without zero-point energy, spin–orbit coupling, a Hubbard U or long-range dispersion forces. Here r²SCAN relaxes each crystal first and searches its magnetic orders. PBE0 then relaxes it again on a coarser k-mesh, and its energy is corrected to the usual mesh by the change that r²SCAN shows between the two. In HSE06, where we tested it, that leaves an error of about 2 meV per atom in an insulator, and up to 20 in a metal. Where both functionals give a crystal no moments and a gap of over 0.15 eV, and r²SCAN shows that the coarser mesh displaces its structure, that is corrected in the same way."}, "notes": ["PBE0 began from r²SCAN's result, and ran on a coarser k-mesh. Its energy is corrected to the usual mesh by the change that r²SCAN shows between the two, which in a metal leaves it uncertain by 5 to 20 meV per atom."], "caution": "Some of these results are doubtful; see the notes after them.", "values": {"volume_Å3_per_atom": 18.99, "density_g_per_cm3": 15.14, "formation_energy_eV_per_atom": -0.003, "band_gap_eV": 0.0, "magnetic_order": "none"}, "structure": {"cell": {"a": 5.288, "c": 9.413}, "sites": [["La", "4f", "1/3", "2/3", 0.0646], ["Os", "2a", 0, 0, 0], ["Os", "6h", 0.8311, 0.6622, 0.25]], "relaxed_in": "PBE0", "starting_structure": "a calculated one from the Materials Project", "before_relaxation": {"space_group": "P6_3/mmc", "cell": {"a": 5.346, "c": 9.327}, "sites": [["La", "4f", "1/3", "2/3", 0.0651], ["Os", "2a", 0, 0, 0], ["Os", "6h", 0.8308, 0.6616, 0.25]]}}, "notes_on_the_results": {"notes": ["Relaxed LaOs₂: space group P6_3/mmc, 12 atoms in the primitive cell, 18.99 Å³ per atom, 15.14 g/cm³", "Neighbours: La has 12 Os (3 at 3.11, 6 at 3.17 and 3 at 3.32 Å) and 4 La (3 at 3.29 and 1 at 3.49 Å). Os1 has 6 Os at 2.82 Å and 6 La at 3.11 Å [icosahedron]. Os2 has 6 Os (2 at 2.61, 2 at 2.68 and 2 at 2.82 Å) and 6 La (4 at 3.17 and 2 at 3.32 Å) [icosahedron].", "Formation energy: −0.003 eV per atom, from double hcp La (space group P6_3/mmc) and hcp Os (space group P6_3/mmc).", "Magnetism: no moments. No lower state with moments came from a search in r²SCAN, or from a start with high spins in PBE0.", "A second start, with a U on the open shells, didn't converge in at least one of the states that were compared. So a lower state may have been missed, which can lie 0.2 eV per atom below this one.", "r²SCAN had relaxed the crystal to 19.17 Å³ per atom.", "Band gap (PBE0): none, so it is a metal."]}, "run_times": {"this_calculation": ["r²SCAN single point, 10 runs (12 atoms): from 11 s (75 k-points) to 40 s (196 k-points, spin-polarised, light settings) on 4 vCPUs (Intel Xeon), summing to 4.7 min.", "r²SCAN single point, 4 runs (spin-polarised, light settings): from 16 s (12 atoms, 196 k-points) to 32 s (24 atoms, 96 k-points) on 16 vCPUs, summing to 94 s.", "r²SCAN relaxation, 2 runs (12 atoms): 12 s (245 k-points, 7 steps) and 31 s (486 k-points, 4 steps) on 16 vCPUs.", "PBE0 single point, 2 runs (12 atoms, 75 k-points): 2.7 min and 6.0 min (spin-polarised) on 16 vCPUs (AMD EPYC).", "PBE0 single point, with its SCF unconverged, 2 runs (12 atoms, 75 k-points, spin-polarised): 1.8 to 2.0 min each on 16 vCPUs (AMD EPYC).", "PBE0 relaxation (12 atoms, 75 k-points, 7 steps): 6.5 min on 16 vCPUs (AMD EPYC).", "Together these used 6.0 vCPU-hours."]}}